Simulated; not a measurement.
{"property": "how strain changes a point defect's energies", "host": "fcc Ag", "formula": "Ag", "defect": "Ru on a site of Ag", "symbol": "Ru_Ag", "method": "Plane-wave PAW DFT, in a supercell of 108 sites with 6×6×6 k-points, Methfessel–Paxton smearing of 0.2 eV and the defect's own symmetry, at 0 K and without vibrations, dispersion or spin–orbit coupling. It started on that site and was rattled and relaxed, and no other site was searched. PBEsol relaxed the atoms to 0.005 eV/Å without strain, and to 0.01 at each strain of the series. r²SCAN and RPBE each moved the atoms again, without strain. Each method has its own lattice and elastic constants, and its cutoff's middle is 390 eV in PBEsol, 450 eV in r²SCAN and 390 eV in RPBE. Each relaxed cell was searched for lower electronic states of that symmetry. A strained one starts from the unstrained structure and magnetic order, so another form may come lower under strain. Dipoles come from the stress less the perfect supercell's, averaged over the defect's own symmetry.", "known_error": "On about 4×4×4 k-points the main method (PBEsol, or RPBE in Fe, Co and Ni) missed 63 measured volumes of solutes and vacancies in elemental metals by just over 25% of their mean size on average, with every clear sign right, which narrowly fails a mark that was set beforehand. It was worst in iron and for both vacancies that were checked, whose contractions came out about twice the measured ones. No compound was checked. The series' departures from straight lines depend on the k-mesh, and are unsure.", "definitions": "Strain and stress are positive in tension. The conventional cell's a lies along x and its b in the plane of x and y, and tensors are listed as xx, yy, zz, yz, xz and xy. The elastic dipole is minus the formation energy's slope in the strain, with the atoms' chemical potentials fixed. The relaxation volume is that energy's slope in the pressure, where 1 Å³ is 6.24 meV/GPa. It's the crystal's change of volume at a fixed number of sites. An atom's listed neighbours are only its nearest, and may leave out bonds that are over about a tenth longer. Under biaxial strain the crystal is a film on the named plane with a free face, and under uniaxial stress a bar along the named direction with free sides, both by linear elasticity.", "notes": ["In this host even 6×6×6 k-points leave a solute's relaxation volume somewhat uncertain. "], "host_crystal": {"space_group": "Fm-3m", "a_b_c_Å": {"PBEsol": [4.054, 4.054, 4.054], "r²SCAN": [4.105, 4.105, 4.105], "RPBE": [4.211, 4.211, 4.211]}, "volume_per_atom_Å3": {"PBEsol": 16.65, "r²SCAN": 17.29, "RPBE": 18.67}, "bulk_modulus_GPa": {"PBEsol": 119, "r²SCAN": 103, "RPBE": 74}, "elastic_constants_in_PBEsol_GPa": {"C11": 144, "C12": 106, "C44": 53}}, "structure_in_PBEsol": {"point_group_within_0.04_Å": "m-3m", "in_words": "One Ru has 12 Ag at 2.83 Å, and lies on a site of Ag, which in the perfect crystal has 12 neighbours at a mean 2.87 Å.", "nearest_atoms_Å": ["Ru 0.00 0.00 0.00", "Ag 0.00 -2.00 2.00", "Ag -2.00 2.00 0.00", "Ag -2.00 0.00 2.00", "Ag 0.00 2.00 2.00", "Ag 2.00 -2.00 0.00", "Ag -2.00 0.00 -2.00", "Ag 0.00 2.00 -2.00", "Ag 2.00 2.00 0.00", "Ag 2.00 0.00 -2.00", "Ag -2.00 -2.00 0.00", "Ag 2.00 0.00 2.00", "Ag 0.00 -2.00 -2.00"]}, "change_in_the_cell's_moment_μB": {"PBEsol": 0.0, "r²SCAN": 1.5, "RPBE": 0.0}, "guest's_moment_μB": {"PBEsol": 0.0, "r²SCAN": 1.6, "RPBE": 0.0}, "Bader_charges_and_volumes_in_PBEsol": "Ru -0.01 e and 16.9 Å³", "elastic_dipole_eV": {"PBEsol": [-2.6, -2.6, -2.6, 0.0, 0.0, 0.0], "r²SCAN": [-1.8, -1.8, -1.8, 0.0, 0.0, 0.0], "RPBE": [-2.9, -2.9, -2.9, 0.0, 0.0, 0.0]}, "relaxation_volume_Å3": {"PBEsol": -3.6, "r²SCAN": -2.8, "RPBE": -6.3}, "slopes_of_the_formation_energy": {"meV_per_%_of_biaxial_strain": {"(1 1 1)": {"PBEsol": 30, "r²SCAN": 20, "RPBE": 34}}, "meV_per_%_of_strain_under_uniaxial_stress": {"[1 0 0]": {"PBEsol": 4, "r²SCAN": 3, "RPBE": 5}}}, "agreement_of_the_methods": "Each of the defect's volumes and slopes has 3 methods. Of the 2 that aren't close to zero, they agree on every sign, and their range is a median 48% of the largest size.", "series_in_PBEsol": {"hydrostatic_pressure": {"volume_change_%": [-1.5, 0.0, 1.5], "pressure_GPa": [1.87, 0.0, -1.7], "defect": {"change_in_formation_energy_meV": [-40, 0, 40], "mean_distance_from_Ru_to_its_12_nearest_Ag_Å": [2.819, 2.832, 2.845]}}, "biaxial_strain_on_(1 1 1)": {"strain_%": [-2.0, -1.0, 0.0, 1.0, 2.0], "stress_GPa": [-4.72, -2.18, 0.0, 1.84, 3.35], "volume_change_per_unit_strain": 1.12, "defect": {"change_in_formation_energy_meV": [-37, -21, 0, 40, 92], "mean_distance_from_Ru_to_its_12_nearest_Ag_Å": [2.814, 2.823, 2.832, 2.84, 2.849]}}, "uniaxial_stress_along_[1 0 0]": {"strain_%": [-1.0, 0.0, 1.0], "stress_GPa": [-0.51, 0.0, 0.56], "volume_change_per_unit_strain": 0.15, "defect": {"change_in_formation_energy_meV": [-4, 0, 4], "mean_distance_from_Ru_to_its_12_nearest_Ag_Å": [2.83, 2.832, 2.833]}}}, "run_times": ["PBEsol relaxation, in the DFT code (108 atoms): 143 s on 16 vCPUs (Intel Xeon).", "PBEsol relaxation and search for lower states of the perfect supercell, in the DFT code (108 atoms): 148 s on 16 vCPUs (AMD EPYC).", "PBEsol relaxation and search for lower states, in the DFT code (108 atoms): 483 s on 16 vCPUs (AMD EPYC).", "PBEsol relaxations and searches for lower states under strain of the perfect supercell, in the DFT code, 2 runs (108 atoms): 435 to 941 s each on 16 vCPUs (AMD EPYC).", "PBEsol relaxations and searches for lower states under strain, in the DFT code, 2 runs (108 atoms): 1,300 to 3,008 s each on 16 vCPUs (AMD EPYC, AMD EPYC 9755).", "PBEsol relaxations and searches for lower states under strain of the perfect supercell, in the DFT code, in which at least one calculation stopped for want of memory (108 atoms): 2,046 s on 16 vCPUs (AMD EPYC).", "PBEsol relaxations and searches for lower states under strain of the perfect supercell, in the DFT code (108 atoms): 1,536 s on 32 vCPUs (Intel Xeon).", "PBEsol relaxations and searches for lower states under strain, in the DFT code, in which at least one calculation stopped for want of memory (108 atoms): 406 s on 16 vCPUs (AMD EPYC).", "PBEsol relaxations and searches for lower states under strain, in the DFT code (108 atoms): 2,628 s on 32 vCPUs (Intel Xeon).", "r²SCAN relaxation and search for lower states of the perfect supercell, in the DFT code (108 atoms): 431 s on 16 vCPUs (AMD EPYC).", "r²SCAN relaxation and search for lower states, in the DFT code (108 atoms): 1,168 s on 16 vCPUs (Intel Xeon).", "RPBE relaxation and search for lower states of the perfect supercell, in the DFT code (108 atoms): 187 s on 16 vCPUs (AMD EPYC).", "RPBE relaxation and search for lower states, in the DFT code (108 atoms): 1,446 s on 16 vCPUs (Intel Xeon)."]}